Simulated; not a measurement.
{"formula": "BaMoO4", "space_group": "P2_1/m", "property": "phonon spectrum", "method": {"name": "harmonic phonons by finite displacements in r²SCAN", "program": "Our DFT code for the forces and phonopy 4.13 for the interpolation, with our own scripts for the force constants and sums", "known_error": "In our tests of r²SCAN, 11 of 136 crystals with a measured structure had an imaginary mode, and in 7 crystals whose lowest mode was at 20i to 73i cm⁻¹, VASP's lay within 9 cm⁻¹ of it."}, "notes": ["The force constants are from frozen waves at 10 distinct wavevectors, on a superlattice that is at least 14 Å across.", "The LO–TO splitting is from Born charges and ε∞ found by perturbation theory in our DFT code with r²SCAN.", "The optical frequencies at Γ are without the shift of the longitudinal modes.", "The zone's boundary is listed only where a wave doubles the cell.", "The dispersion's lines are in the reciprocal axes of the conventional cell, and run from Γ up to the wave that doubles the primitive cell. A point with * is interpolated, which is least sure for the lowest branches, and can make a real mode imaginary. At ζ = 0 the longitudinal modes have their shift for that direction.", "A negative frequency is an imaginary one.", "Wavevectors q are in the reciprocal axes of the conventional cell.", "The remaining notes are on the crystal's structure and ground state.", "In a wide-gap oxide of Ti, V, Nb, Ta, Mo or W, the gap in r²SCAN is typically 0 to 15% below the measured edge of absorption, by our tests."], "caution": "Some of these results are doubtful; see the notes after them.", "values": {"has_imaginary_modes": true, "most_imaginary_frequency_cm-1": -14, "most_imaginary_at": "q = (1/2, 0, 0)", "highest_frequency_cm-1": 967, "optical_frequencies_at_gamma_cm-1": [48, 64, 82, 85, 103, 103, 119, 126, 136, 138, 143, 163, 176, 183, 199, 260, 296, 317, 330, 333, 345, 348, 356, 370, 373, 777, 800, 823, 825, 852, 858, 910, 919], "highest_longitudinal_frequency_at_gamma_cm-1": 967, "frequencies_at_zone_boundary_cm-1": {"q = (1/2, 0, 0)": [-14, 61, 67, 67, 71, 72, 85, 103, 109, 117, 119, 121, 123, 127, 138, 148, 150, 158, 254, 300, 310, 325, 348, 349, 350, 356, 366, 400, 792, 794, 833, 835, 864, 902, 922, 923], "q = (0, 0, 1/2)": [23, 28, 37, 41, 84, 94, 94, 97, 109, 116, 131, 134, 141, 150, 168, 171, 185, 195, 277, 307, 310, 314, 344, 345, 352, 352, 374, 379, 779, 798, 822, 831, 857, 897, 911, 963], "q = (1/2, 1/2, 0)": [41, 41, 48, 48, 68, 68, 88, 88, 121, 121, 126, 126, 141, 141, 142, 142, 170, 170, 279, 279, 312, 312, 332, 332, 361, 361, 389, 389, 810, 810, 828, 828, 877, 877, 920, 920], "q = (0, 1/2, 0)": [43, 43, 73, 73, 86, 86, 97, 97, 114, 114, 135, 135, 163, 163, 178, 178, 198, 198, 294, 294, 310, 310, 334, 334, 348, 348, 370, 370, 813, 813, 836, 836, 864, 864, 913, 913], "q = (1/2, 0, 1/2)": [44, 65, 66, 74, 80, 84, 88, 105, 108, 113, 124, 124, 129, 133, 138, 141, 142, 146, 262, 298, 309, 313, 346, 349, 353, 354, 374, 388, 792, 793, 828, 860, 866, 896, 923, 927], "q = (1/2, 1/2, 1/2)": [48, 48, 59, 59, 78, 78, 98, 98, 114, 114, 117, 117, 135, 135, 145, 145, 170, 170, 269, 269, 323, 323, 333, 333, 367, 367, 374, 374, 817, 817, 825, 825, 878, 878, 922, 922], "q = (0, 1/2, 1/2)": [63, 63, 75, 75, 86, 86, 92, 92, 119, 119, 132, 132, 165, 165, 173, 173, 198, 198, 300, 300, 317, 317, 333, 333, 342, 342, 366, 366, 805, 805, 823, 823, 880, 880, 920, 920]}, "dispersion_cm-1": {"(ζ, 0, 0)": {"ζ = 0": [0, 0, 0, 48, 64, 82, 85, 103, 119, 120, 126, 136, 143, 152, 163, 176, 189, 199, 260, 296, 317, 330, 333, 348, 356, 370, 370, 380, 777, 800, 825, 849, 852, 908, 910, 920], "ζ = 1/4*": [26, 43, 57, 65, 66, 76, 89, 91, 105, 113, 124, 139, 142, 148, 149, 158, 160, 176, 256, 303, 315, 327, 343, 350, 352, 362, 363, 390, 781, 800, 833, 842, 856, 903, 919, 923], "ζ = 1/2": [-14, 61, 67, 67, 71, 72, 85, 103, 109, 117, 119, 121, 123, 127, 138, 148, 150, 158, 254, 300, 310, 325, 348, 349, 350, 356, 366, 400, 792, 794, 833, 835, 864, 902, 922, 923]}, "(0, ζ, 0)": {"ζ = 0": [0, 0, 0, 48, 64, 85, 103, 103, 109, 119, 136, 138, 143, 152, 169, 176, 183, 199, 269, 296, 317, 330, 336, 345, 348, 356, 370, 373, 800, 823, 825, 852, 858, 867, 910, 919], "ζ = 1/8*": [-6, 19, 28, 57, 65, 84, 100, 105, 109, 121, 136, 137, 148, 150, 171, 175, 186, 199, 271, 297, 314, 330, 336, 342, 349, 355, 370, 372, 800, 824, 825, 851, 858, 867, 910, 918], "ζ = 1/4*": [9, 39, 51, 66, 76, 84, 97, 103, 105, 130, 134, 136, 148, 157, 175, 175, 191, 198, 278, 299, 309, 326, 334, 338, 349, 353, 370, 370, 802, 823, 829, 846, 860, 867, 911, 917], "ζ = 1/2": [43, 43, 73, 73, 86, 86, 97, 97, 114, 114, 135, 135, 163, 163, 178, 178, 198, 198, 294, 294, 310, 310, 334, 334, 348, 348, 370, 370, 813, 813, 836, 836, 864, 864, 913, 913]}, "(0, 0, ζ)": {"ζ = 0": [0, 0, 0, 48, 64, 82, 85, 103, 113, 119, 126, 136, 143, 163, 172, 176, 187, 199, 260, 296, 317, 330, 333, 347, 348, 356, 370, 392, 777, 800, 825, 830, 852, 898, 910, 963], "ζ = 1/4*": [13, 16, 36, 44, 75, 84, 85, 101, 116, 121, 127, 130, 140, 165, 166, 174, 185, 197, 267, 301, 316, 319, 340, 347, 349, 355, 370, 387, 778, 799, 823, 831, 855, 898, 911, 963], "ζ = 1/2": [23, 28, 37, 41, 84, 94, 94, 97, 109, 116, 131, 134, 141, 150, 168, 171, 185, 195, 277, 307, 310, 314, 344, 345, 352, 352, 374, 379, 779, 798, 822, 831, 857, 897, 911, 963]}}, "density_of_states": {"bin_width_cm-1": 50, "percent_of_modes": [4, 17, 18, 11, 0, 4, 14, 10, 0, 0, 0, 0, 0, 0, 0, 2, 8, 6, 6, 0], "percent_imaginary": "<0.1"}, "mean_frequency_cm-1": null, "zero_point_energy_meV_per_atom": null, "vibrational_entropy_J_per_K_mol_atoms": null, "isochoric_heat_capacity_J_per_K_mol_atoms": null}, "measured": ["Measured on BaMoO4 (I41/a): highest zone-centre phonon 892 cm⁻¹ (spontaneous Raman)."], "structure": {"cell": {"a": 4.746, "b": 5.871, "c": 7.492, "beta": 98.77}, "sites": [["Ba", "2e", 0.1579, 0.25, 0.3157], ["Mo", "2e", 0.4341, 0.25, 0.789], ["O", "2e", 0.3615, 0.25, 0.012], ["O", "2e", 0.8044, 0.25, 0.7893], ["O", "4f", 0.3055, 0.0088, 0.6559]], "relaxed_in": "r²SCAN", "starting_structure": "a calculated one from the Alexandria database"}, "ground_state": {"method": "r²SCAN", "program": "our DFT code", "energy_above_hull_meV_per_atom": 55, "magnetic_order": "none"}, "notes_on_the_results": {"notes": ["There are imaginary modes at 1 of the 10 wavevectors that were calculated. The lowest calculated mode is 14i cm⁻¹ at q = (1/2, 0, 0). It has 39% of its kinetic energy on Ba, 38% on O and 24% on Mo, and moves the atoms mostly along c. O moves furthest. So the crystal would probably distort at 0 K, unless zero-point motion prevents it. Heat can make such a structure stable, which harmonic phonons can't show.", "The sums over the modes don't count as values, since they need every mode to be real. With every imaginary mode taken as a real one of the same size, the sums over the zone give a mean frequency of 339 cm⁻¹, a zero-point energy of 63.0 meV per atom, and at 298 K an entropy of 26.5 and a heat capacity of 19.3 J/(K·mol of atoms). The lowest gap in the spectrum runs from 199 to 254 cm⁻¹.", "The remaining notes are on the crystal's structure and ground state.", "The crystal lies 55 meV per atom above another structure of this formula, a measured one (COD 2300459) in space group I4_1/a."]}, "run_times": {"this_property": ["Our DFT code, r²SCAN single point, 92 runs: from 8 s (12 atoms, 48 k-points) to 28 s (24 atoms, 24 k-points) on 4 vCPUs (AMD EPYC), summing to 29 min.", "Our DFT code, r²SCAN single point, 36 runs (48 atoms, 12 k-points): 9 to 18 s each on 16 vCPUs (AMD EPYC), summing to 8.7 min.", "Our DFT code, r²SCAN DFPT permittivity and Born charges with their ground state (12 atoms, 40 k-points, further k-points of its own for the field's response): 9 s on 16 vCPUs (AMD EPYC).", "phonopy, phonon spectrum and thermal properties from given force constants (12 atoms): 4 s on 4 vCPUs (Intel Xeon).", "phonopy, phonon density of states from given force constants (12 atoms): 3 s on 4 vCPUs (Intel Xeon).", "phonopy, phonon dispersion from given force constants (12 atoms): 2 s on 4 vCPUs (Intel Xeon).", "Together these used 4.3 vCPU-hours."]}}